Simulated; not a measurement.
{"series": "Core levels after adsorption of EtOH on Si(100)", "what_changes": "how the surface is ended", "about": "These values are gathered from the members' own records, and the series may have further members that aren't given here. A pair of members is compared in the methods that have both. The methods disagree on it if two put it in opposite orders, each by more than any stated margin, and it's otherwise too close to tell if one is within that margin. Signs are counted likewise. A percentage is null where the mean size is within the margin. Agreement between methods doesn't show that they're right.", "quantities": [{"quantity": "O 1s binding energy from the clean face's vacuum level, in eV", "methods_and_checks": ["Plane-wave PAW DFT in VASP 6.6.1, as the difference of total energies with and without a core hole, corrected on a surface for the hole's periodic images. Each functional takes the same structure, which r²SCAN+rVV10 in our DFT code relaxed, mostly from a learned potential's proposal. Each element's binding energies are tied to one measured line, so the functionals' agreement on their size shows little, and it's their changes between members that test them. The runs have a frozen core, and on our test molecules r²SCAN's 2p shifts of Al, Si, P and S were on average 6 to 7% larger than all-electron PySCF's, by up to 0.6 eV, and some metals' were off by as large a share or more. A small shift whose initial- and final-state parts nearly cancel can be off by a larger one. A member with unlike atoms of an element gives the sort that its note names. Unless the quantity names an element, that atom can be of another element from one member to the next, as the one that binds comes first. Outside metals each face has its own zero, its vacuum level, so a change of binding energy between faces includes that of their potentials, and spectra wouldn't show it as it stands. Members can differ in their site and coverage, and their own records have the known errors."], "members": [{"member": "bare Si(100), with buckled dimers (p(2×2))", "note": "1s of O in EtOH, bonded to H and C, and to Si of the surface", "r²SCAN": 539.88, "HSE06": 539.87, "PBEsol": 539.78}, {"member": "Si(100)-(2×1), with one OH and one H on each dimer, and every OH on the same side of the row", "note": "1s of O in EtOH (which has no bond to the surface), bonded to H and C", "r²SCAN": 537.14, "HSE06": 537.13, "PBEsol": 537.17}], "agreement": {"margin": 0.1, "all methods": {"on_each_member's_sign": {"agree": 2, "disagree": 0}, "on_each_pair's_order": {"agree": 1, "disagree": 0}}, "HSE06 against r²SCAN": {"on_each_member's_sign": {"agree": 2, "disagree": 0}, "on_each_pair's_order": {"agree": 1, "disagree": 0}, "mean_difference": -0.01, "mean_absolute_difference_as_percent_of_the_mean_size": 0.0, "mean_absolute_difference_in_changes_between_members_as_percent_of_their_mean_size": 0.0}, "PBEsol against r²SCAN": {"on_each_member's_sign": {"agree": 2, "disagree": 0}, "on_each_pair's_order": {"agree": 1, "disagree": 0}, "mean_difference": -0.035, "mean_absolute_difference_as_percent_of_the_mean_size": 0.0, "mean_absolute_difference_in_changes_between_members_as_percent_of_their_mean_size": 4.7}}}, {"quantity": "shift from free EtOH's O bonded to H and C, in eV", "methods_and_checks": ["Plane-wave PAW DFT in VASP 6.6.1, as the difference of total energies with and without a core hole, corrected on a surface for the hole's periodic images. Each functional takes the same structure, which r²SCAN+rVV10 in our DFT code relaxed, mostly from a learned potential's proposal. Each element's binding energies are tied to one measured line, so the functionals' agreement on their size shows little, and it's their changes between members that test them. The runs have a frozen core, and on our test molecules r²SCAN's 2p shifts of Al, Si, P and S were on average 6 to 7% larger than all-electron PySCF's, by up to 0.6 eV, and some metals' were off by as large a share or more. A small shift whose initial- and final-state parts nearly cancel can be off by a larger one. A member with unlike atoms of an element gives the sort that its note names. Unless the quantity names an element, that atom can be of another element from one member to the next, as the one that binds comes first. Outside metals each face has its own zero, its vacuum level, so a change of binding energy between faces includes that of their potentials, and spectra wouldn't show it as it stands. Members can differ in their site and coverage, and their own records have the known errors."], "members": [{"member": "bare Si(100), with buckled dimers (p(2×2))", "note": "1s of O in EtOH, bonded to H and C, and to Si of the surface; counted from free EtOH's O bonded to H and C", "r²SCAN": 1.12, "HSE06": 1.11, "PBEsol": 0.95}, {"member": "Si(100)-(2×1), with one OH and one H on each dimer, and every OH on the same side of the row", "note": "1s of O in EtOH (which has no bond to the surface), bonded to H and C; counted from free EtOH's O bonded to H and C", "r²SCAN": -1.63, "HSE06": -1.63, "PBEsol": -1.66}], "agreement": {"margin": 0.1, "all methods": {"on_each_member's_sign": {"agree": 2, "disagree": 0}, "on_each_pair's_order": {"agree": 1, "disagree": 0}}, "HSE06 against r²SCAN": {"on_each_member's_sign": {"agree": 2, "disagree": 0}, "on_each_pair's_order": {"agree": 1, "disagree": 0}, "mean_difference": -0.005, "mean_absolute_difference_as_percent_of_the_mean_size": 0.4, "mean_absolute_difference_in_changes_between_members_as_percent_of_their_mean_size": 0.4}, "PBEsol against r²SCAN": {"on_each_member's_sign": {"agree": 2, "disagree": 0}, "on_each_pair's_order": {"agree": 1, "disagree": 0}, "mean_difference": -0.1, "mean_absolute_difference_as_percent_of_the_mean_size": 7.3, "mean_absolute_difference_in_changes_between_members_as_percent_of_their_mean_size": 5.1}}}, {"quantity": "C 1s binding energy from the clean face's vacuum level, in eV", "methods_and_checks": ["Plane-wave PAW DFT in VASP 6.6.1, as the difference of total energies with and without a core hole, corrected on a surface for the hole's periodic images. Each functional takes the same structure, which r²SCAN+rVV10 in our DFT code relaxed, mostly from a learned potential's proposal. Each element's binding energies are tied to one measured line, so the functionals' agreement on their size shows little, and it's their changes between members that test them. The runs have a frozen core, and on our test molecules r²SCAN's 2p shifts of Al, Si, P and S were on average 6 to 7% larger than all-electron PySCF's, by up to 0.6 eV, and some metals' were off by as large a share or more. A small shift whose initial- and final-state parts nearly cancel can be off by a larger one. A member with unlike atoms of an element gives the sort that its note names. Unless the quantity names an element, that atom can be of another element from one member to the next, as the one that binds comes first. Outside metals each face has its own zero, its vacuum level, so a change of binding energy between faces includes that of their potentials, and spectra wouldn't show it as it stands. Members can differ in their site and coverage, and their own records have the known errors."], "members": [{"member": "bare Si(100), with buckled dimers (p(2×2))", "note": "1s of C in EtOH, bonded to 2 H, O and C; its own record has a doubt. Its energy was slow to settle, probably as electrons drifted into a level that the hole pulls down, so every functional's value may include some or all of that transfer.", "HSE06": 292.4, "PBEsol": 292.16}, {"member": "Si(100)-(2×1), with one OH and one H on each dimer, and every OH on the same side of the row", "note": "1s of C in EtOH (which has no bond to the surface), bonded to 2 H, O and C", "r²SCAN": 290.87, "HSE06": 290.91, "PBEsol": 290.82}]}, {"quantity": "shift from free EtOH's C bonded to 2 H, O and C, in eV", "methods_and_checks": ["Plane-wave PAW DFT in VASP 6.6.1, as the difference of total energies with and without a core hole, corrected on a surface for the hole's periodic images. Each functional takes the same structure, which r²SCAN+rVV10 in our DFT code relaxed, mostly from a learned potential's proposal. Each element's binding energies are tied to one measured line, so the functionals' agreement on their size shows little, and it's their changes between members that test them. The runs have a frozen core, and on our test molecules r²SCAN's 2p shifts of Al, Si, P and S were on average 6 to 7% larger than all-electron PySCF's, by up to 0.6 eV, and some metals' were off by as large a share or more. A small shift whose initial- and final-state parts nearly cancel can be off by a larger one. A member with unlike atoms of an element gives the sort that its note names. Unless the quantity names an element, that atom can be of another element from one member to the next, as the one that binds comes first. Outside metals each face has its own zero, its vacuum level, so a change of binding energy between faces includes that of their potentials, and spectra wouldn't show it as it stands. Members can differ in their site and coverage, and their own records have the known errors."], "members": [{"member": "bare Si(100), with buckled dimers (p(2×2))", "note": "1s of C in EtOH, bonded to 2 H, O and C; counted from free EtOH's C bonded to 2 H, O and C; its own record has a doubt. Its energy was slow to settle, probably as electrons drifted into a level that the hole pulls down, so every functional's value may include some or all of that transfer.", "HSE06": 0.02, "PBEsol": -0.2}, {"member": "Si(100)-(2×1), with one OH and one H on each dimer, and every OH on the same side of the row", "note": "1s of C in EtOH (which has no bond to the surface), bonded to 2 H, O and C; counted from free EtOH's C bonded to 2 H, O and C", "r²SCAN": -1.47, "HSE06": -1.47, "PBEsol": -1.53}]}, {"quantity": "shift from free EtOH's C bonded to 3 H and C, in eV", "methods_and_checks": ["Plane-wave PAW DFT in VASP 6.6.1, as the difference of total energies with and without a core hole, corrected on a surface for the hole's periodic images. Each functional takes the same structure, which r²SCAN+rVV10 in our DFT code relaxed, mostly from a learned potential's proposal. Each element's binding energies are tied to one measured line, so the functionals' agreement on their size shows little, and it's their changes between members that test them. The runs have a frozen core, and on our test molecules r²SCAN's 2p shifts of Al, Si, P and S were on average 6 to 7% larger than all-electron PySCF's, by up to 0.6 eV, and some metals' were off by as large a share or more. A small shift whose initial- and final-state parts nearly cancel can be off by a larger one. A member with unlike atoms of an element gives the sort that its note names. Unless the quantity names an element, that atom can be of another element from one member to the next, as the one that binds comes first. Outside metals each face has its own zero, its vacuum level, so a change of binding energy between faces includes that of their potentials, and spectra wouldn't show it as it stands. Members can differ in their site and coverage, and their own records have the known errors."], "members": [{"member": "bare Si(100), with buckled dimers (p(2×2))", "note": "1s of C in EtOH, bonded to 3 H and C; counted from free EtOH's C bonded to 3 H and C", "r²SCAN": 0.31, "HSE06": 0.29, "PBEsol": 0.19}, {"member": "Si(100)-(2×1), with one OH and one H on each dimer, and every OH on the same side of the row", "note": "1s of C in EtOH (which has no bond to the surface), bonded to 3 H and C; counted from free EtOH's C bonded to 3 H and C", "r²SCAN": -1.23, "HSE06": -1.23, "PBEsol": -1.28}], "agreement": {"margin": 0.1, "all methods": {"on_each_member's_sign": {"agree": 2, "disagree": 0}, "on_each_pair's_order": {"agree": 1, "disagree": 0}}, "HSE06 against r²SCAN": {"on_each_member's_sign": {"agree": 2, "disagree": 0}, "on_each_pair's_order": {"agree": 1, "disagree": 0}, "mean_difference": -0.01, "mean_absolute_difference_as_percent_of_the_mean_size": 1.3, "mean_absolute_difference_in_changes_between_members_as_percent_of_their_mean_size": 1.3}, "PBEsol against r²SCAN": {"on_each_member's_sign": {"agree": 2, "disagree": 0}, "on_each_pair's_order": {"agree": 1, "disagree": 0}, "mean_difference": -0.085, "mean_absolute_difference_as_percent_of_the_mean_size": 11.0, "mean_absolute_difference_in_changes_between_members_as_percent_of_their_mean_size": 4.5}}}]}